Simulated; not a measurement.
{"material": "amorphous Ti₀.₈Tb₀.₂O₁.₃₈N₀.₃₅ on 4H-SiC", "family": "amorphous insulators on GaN and silicon carbide", "design": {"channel": "4H-SiC", "host": "Ti", "guest": "Tb", "share": 0.2, "nitrogen": 0.2}, "what": "one cell of amorphous Ti₀.₈Tb₀.₂O₁.₃₈N₀.₃₅", "formula": "Tb8Ti32N14O55", "method": "Quenched from the melt with the learned potential PET-MAD, which also gave the vibrations, and relaxed with its cell in r²SCAN (our DFT code). The gap with vibrations is from one snapshot, so its difference from the gap at rest is noisy. A gap is at Γ. It passes over one filled level for every 20 anions, and up to as many empty ones that are spread over fewer than ten atoms. The optical permittivity is from r²SCAN in VASP.", "check_against_measurements": {"summary": "Barriers for holes were compared with 18 photoemission values from three groups, mostly of simple oxides on GaN. A change of insulator within one group's values was 0.63 eV off, against 1.03 eV for predicting no change, but among the metal oxides alone it was hardly better than predicting no change. Barriers for electrons failed the same check (1.6 eV off, no better than no change), and oxynitrides, the interface's own dipole and the other properties are unchecked.", "properties": {"barrier for holes": {"bar": "missed, with an error in a change of 0.63 eV, where 0.5 was allowed and predicting no change gives 1.03", "least_change_taken_as_resolved": "0.65 eV"}}, "failed": {"barrier for electrons": "an error in a change of 1.63 eV, against a bar of 0.50 and 1.60 for predicting no change"}}, "known_limit": "Against 12 measured cases on GaN and SiC, ten of this method's conduction edges were within about 0.8 eV, as often high as low. MgO's was about 3 eV too low, and that of an oxide of Al and Ti 1.5 eV too high. So a change in the barrier for electrons between insulators was no better than predicting none. Where our DFT code holds a lanthanide's 4f shell in the core, it uses pslibrary's PAW files with an added f projector. That projector was set by agreement with VASP, so a repeat in VASP isn't wholly independent.", "caveats": ["The learned potential treated Tb as Y. DFT has Tb with its 4f shell in the core, so the edges leave out any 4f levels.", "By our own rule, a cell is partly crystallised if its cations' strongest Bragg peak is over half a perfect crystal's. Glassy ones have 0.15 to 0.4 of it, and some lie between.", "The hybrid's gaps of these glasses can miss those of real films by about 2 eV either way. Silica's is 9.9 eV against a measured 8.9 (Afanas'ev and Stesmans, 2000), and MgO's barriers on GaN are 2.3 eV for holes and 0.1 for electrons, against a measured 1.2 and 2.8 (Supardan and colleagues, 2019)."], "quench_ps": 14.1, "partly_crystallised": false, "gap_ev": {"r2scan": 2.573, "hse06": 3.557, "dielectric_dependent_pbe0": 3.849, "dielectric_dependent_pbe0_with_vibrations": 3.756}, "cations": {"Tb": {"anions_around": 6.75, "median_bond_angstrom": 2.351}, "Ti": {"anions_around": 5.375, "median_bond_angstrom": 1.941}}, "largest_force_left_ev_angstrom": 0.05, "structure_from_learned_potential": {"lattice_angstrom": [[11.265, 0.0, 0.0], [0.0, 11.265, 0.0], [0.0, 0.0, 11.265]], "sites_fractional": [["Tb", 0.9765, 0.7343, 0.7643], ["O", 0.4086, 0.8157, 0.0035], ["Ti", 0.8882, 0.2511, 0.6404], ["O", 0.753, 0.5193, 0.8079], ["O", 0.0622, 0.2533, 0.5921], ["O", 0.7664, 0.9819, 0.033], ["O", 0.8052, 0.1917, 0.9472], ["O", 0.3354, 0.7681, 0.778], ["O", 0.3561, 0.5506, 0.8576], ["Tb", 0.5525, 0.2969, 0.6395], ["O", 0.1262, 0.8336, 0.8444], ["O", 0.7052, 0.1455, 0.2234], ["O", 0.95, 0.4034, 0.7136], ["O", 0.2241, 0.6804, 0.0576], ["Ti", 0.8043, 0.4819, 0.6353], ["Ti", 0.5476, 0.6458, 0.5417], ["O", 0.8768, 0.2853, 0.1603], ["O", 0.1942, 0.364, 0.8118], ["Ti", 0.3486, 0.8116, 0.4332], ["Ti", 0.9136, 0.4271, 0.0624], ["Ti", 0.0501, 0.2354, 0.1695], ["O", 0.0171, 0.7726, 0.5722], ["O", 0.0138, 0.2659, 0.3378], ["O", 0.7413, 0.427, 0.0197], ["O", 0.5202, 0.6718, 0.7092], ["O", 0.9491, 0.5509, 0.9541], ["O", 0.868, 0.1124, 0.7136], ["Ti", 0.7773, 0.6152, 0.9447], ["O", 0.0217, 0.0108, 0.553], ["Ti", 0.0973, 0.8734, 0.4836], ["O", 0.5073, 0.8123, 0.5104], ["O", 0.6617, 0.0035, 0.536], ["N", 0.9839, 0.0842, 0.1337], ["O", 0.4049, 0.982, 0.6937], ["Ti", 0.3092, 0.4969, 0.4428], ["Ti", 0.9151, 0.6698, 0.2237], ["Ti", 0.2301, 0.8365, 0.979], ["O", 0.6294, 0.5049, 0.6173], ["O", 0.7444, 0.3139, 0.6789], ["O", 0.5148, 0.6022, 0.1507], ["O", 0.3979, 0.2274, 0.7795], ["Ti", 0.3068, 0.606, 0.7105], ["O", 0.6195, 0.2957, 0.4452], ["Ti", 0.7562, 0.8257, 0.0879], ["Ti", 0.3607, 0.374, 0.8201], ["N", 0.3731, 0.7661, 0.2709], ["N", 0.5588, 0.1857, 0.0075], ["O", 0.6247, 0.1546, 0.7873], ["N", 0.8575, 0.6311, 0.6416], ["Ti", 0.263, 0.9037, 0.7402], ["Tb", 0.7588, 0.0008, 0.8381], ["N", 0.4021, 0.9763, 0.419], ["Ti", 0.3201, 0.3826, 0.1904], ["Ti", 0.0233, 0.9213, 0.1919], ["Tb", 0.1657, 0.5161, 0.9515], ["N", 0.5062, 0.3631, 0.186], ["O", 0.8454, 0.8905, 0.6957], ["Ti", 0.5922, 0.5431, 0.795], ["Ti", 0.635, 0.4883, 0.141], ["O", 0.87, 0.4062, 0.4963], ["Ti", 0.4945, 0.9968, 0.5579], ["N", 0.6951, 0.4558, 0.283], ["O", 0.5491, 0.3884, 0.8412], ["Ti", 0.2224, 0.6863, 0.234], ["Ti", 0.4763, 0.7531, 0.143], ["N", 0.1451, 0.5849, 0.745], ["N", 0.5844, 0.905, 0.8475], ["O", 0.2102, 0.1368, 0.4305], ["Ti", 0.1103, 0.4257, 0.6816], ["Ti", 0.6581, 0.2635, 0.9065], ["O", 0.0646, 0.9604, 0.3362], ["O", 0.0525, 0.3466, 0.0364], ["Tb", 0.4594, 0.0656, 0.8723], ["O", 0.3093, 0.408, 0.0353], ["O", 0.3737, 0.3464, 0.3835], ["O", 0.0607, 0.7401, 0.1996], ["Ti", 0.8449, 0.9965, 0.5739], ["Tb", 0.6602, 0.8729, 0.379], ["Ti", 0.3658, 0.1433, 0.397], ["Tb", 0.0302, 0.4682, 0.3881], ["Ti", 0.505, 0.7727, 0.8588], ["Ti", 0.5527, 0.2005, 0.1694], ["O", 0.8327, 0.7694, 0.9273], ["O", 0.8664, 0.1598, 0.4934], ["N", 0.6103, 0.6506, 0.9246], ["O", 0.4294, 0.1336, 0.2445], ["Ti", 0.5487, 0.4048, 0.3545], ["O", 0.4912, 0.5418, 0.4263], ["N", 0.9228, 0.6385, 0.3797], ["Ti", 0.859, 0.7191, 0.5048], ["N", 0.2415, 0.5242, 0.2825], ["N", 0.1734, 0.4651, 0.5257], ["O", 0.841, 0.885, 0.4506], ["O", 0.9661, 0.5054, 0.1944], ["Tb", 0.7968, 0.2857, 0.3518], ["O", 0.6134, 0.8382, 0.1829], ["O", 0.3843, 0.4409, 0.6681], ["O", 0.6882, 0.6999, 0.4656], ["O", 0.2101, 0.2627, 0.1992], ["Ti", 0.0565, 0.1553, 0.4687], ["O", 0.1872, 0.7608, 0.3886], ["O", 0.2842, 0.979, 0.8856], ["Ti", 0.8242, 0.1276, 0.098], ["O", 0.7687, 0.6424, 0.1156], ["O", 0.3496, 0.6528, 0.54], ["O", 0.4563, 0.1581, 0.536], ["O", 0.1624, 0.9145, 0.0935], ["O", 0.2331, 0.8868, 0.5715], ["N", 0.8625, 0.844, 0.2027]]}, "structure_after_r2scan": {"lattice_angstrom": [[11.304, -0.085, -0.048], [-0.085, 11.319, 0.051], [-0.048, 0.051, 11.284]], "sites_fractional": [["Tb", 0.9728, 0.7253, 0.7771], ["O", 0.4047, 0.8037, 0.0022], ["Ti", 0.8864, 0.2471, 0.6417], ["O", 0.7552, 0.5284, 0.807], ["O", 0.0578, 0.2584, 0.5932], ["O", 0.7675, 0.9869, 0.035], ["O", 0.806, 0.1991, 0.9433], ["O", 0.3361, 0.7573, 0.7693], ["O", 0.3551, 0.5387, 0.8421], ["Tb", 0.5554, 0.2898, 0.6311], ["O", 0.1308, 0.8265, 0.8428], ["O", 0.7014, 0.1536, 0.2201], ["O", 0.9448, 0.3948, 0.7231], ["O", 0.2154, 0.6813, 0.0612], ["Ti", 0.8061, 0.4759, 0.6374], ["Ti", 0.5536, 0.6494, 0.5406], ["O", 0.8767, 0.2922, 0.1574], ["O", 0.1976, 0.3591, 0.8053], ["Ti", 0.3433, 0.8056, 0.4301], ["Ti", 0.9173, 0.4383, 0.0638], ["Ti", 0.0467, 0.2413, 0.1722], ["O", 0.02, 0.7775, 0.5826], ["O", 0.0122, 0.2714, 0.3401], ["O", 0.7455, 0.4416, 0.0233], ["O", 0.5325, 0.6757, 0.7058], ["O", 0.9497, 0.5619, 0.9547], ["O", 0.8677, 0.1065, 0.7133], ["Ti", 0.77, 0.618, 0.9491], ["O", 0.0237, 0.0146, 0.5538], ["Ti", 0.0943, 0.8767, 0.4865], ["O", 0.5104, 0.812, 0.4961], ["O", 0.6668, 0.9959, 0.5323], ["N", 0.9776, 0.0913, 0.1373], ["O", 0.4116, 0.9732, 0.6884], ["Ti", 0.3129, 0.4973, 0.4511], ["Ti", 0.9119, 0.6754, 0.2272], ["Ti", 0.2262, 0.8362, 0.9815], ["O", 0.6341, 0.5031, 0.6143], ["O", 0.7441, 0.3093, 0.6853], ["O", 0.5164, 0.6046, 0.1562], ["O", 0.4014, 0.2205, 0.7648], ["Ti", 0.2938, 0.6017, 0.7011], ["O", 0.6227, 0.2973, 0.4418], ["Ti", 0.7529, 0.8303, 0.09], ["Ti", 0.363, 0.3693, 0.7925], ["N", 0.3644, 0.761, 0.2686], ["N", 0.5603, 0.1905, 0.0027], ["O", 0.6258, 0.1444, 0.7835], ["N", 0.8766, 0.6177, 0.6376], ["Ti", 0.2652, 0.8943, 0.7384], ["Tb", 0.7596, 0.9894, 0.839], ["N", 0.3886, 0.9705, 0.4182], ["Ti", 0.3167, 0.3838, 0.2058], ["Ti", 0.0203, 0.9278, 0.1929], ["Tb", 0.1725, 0.5133, 0.9539], ["N", 0.5092, 0.3651, 0.1906], ["O", 0.8429, 0.8822, 0.6945], ["Ti", 0.5953, 0.5414, 0.7886], ["Ti", 0.6333, 0.4902, 0.1415], ["O", 0.8694, 0.4017, 0.5009], ["Ti", 0.4966, 0.986, 0.552], ["N", 0.6969, 0.4621, 0.2836], ["O", 0.5514, 0.3842, 0.8282], ["Ti", 0.213, 0.6845, 0.2367], ["Ti", 0.4723, 0.752, 0.1454], ["N", 0.1384, 0.582, 0.7512], ["N", 0.5823, 0.8985, 0.8558], ["O", 0.2104, 0.1453, 0.4373], ["Ti", 0.1024, 0.4238, 0.6866], ["Ti", 0.6596, 0.2588, 0.8941], ["O", 0.0672, 0.9635, 0.3355], ["O", 0.0542, 0.3568, 0.0392], ["Tb", 0.4612, 0.0631, 0.8694], ["O", 0.308, 0.4252, 0.0578], ["O", 0.3764, 0.3541, 0.3861], ["O", 0.0548, 0.7475, 0.2], ["Ti", 0.8451, 0.9942, 0.5751], ["Tb", 0.6757, 0.8703, 0.3742], ["Ti", 0.3647, 0.1319, 0.3941], ["Tb", 0.0315, 0.4734, 0.3958], ["Ti", 0.5017, 0.7664, 0.8578], ["Ti", 0.5495, 0.204, 0.1659], ["O", 0.8264, 0.776, 0.9297], ["O", 0.8651, 0.1583, 0.494], ["N", 0.6053, 0.643, 0.9245], ["O", 0.4275, 0.1345, 0.2412], ["Ti", 0.5529, 0.4103, 0.3559], ["O", 0.4935, 0.5477, 0.4258], ["N", 0.9265, 0.6448, 0.3836], ["Ti", 0.8675, 0.7192, 0.5119], ["N", 0.234, 0.5244, 0.2953], ["N", 0.1768, 0.4731, 0.5398], ["O", 0.8531, 0.8859, 0.4522], ["O", 0.9655, 0.5135, 0.1987], ["Tb", 0.7982, 0.2865, 0.3497], ["O", 0.6096, 0.8399, 0.182], ["O", 0.3906, 0.4337, 0.6474], ["O", 0.6964, 0.7028, 0.4735], ["O", 0.207, 0.2627, 0.2028], ["Ti", 0.0569, 0.1592, 0.4706], ["O", 0.1823, 0.762, 0.3894], ["O", 0.2896, 0.9701, 0.8826], ["Ti", 0.8192, 0.1364, 0.0944], ["O", 0.7661, 0.6517, 0.1187], ["O", 0.3503, 0.6546, 0.5395], ["O", 0.4659, 0.1469, 0.5244], ["O", 0.1538, 0.9186, 0.0879], ["O", 0.2304, 0.8848, 0.5743], ["N", 0.8574, 0.8492, 0.2087]]}, "run_times": ["r²SCAN and HSE06 on the channel's crystal in our DFT code (8 atoms): 8 s on 16 vCPUs (Intel Xeon).", "melt, quench and vibrations of the glass with PET-MAD, 6 runs (109 atoms): 2,028 to 2,793 s each on 4 vCPUs (AMD EPYC).", "r²SCAN relaxation of the glass in our DFT code, 6 runs (109 atoms): 340 to 1,293 s each on 16 vCPUs (Intel Xeon).", "levels of the glass in our DFT code, once with HSE06 and twice with dielectric-dependent PBE0, 6 runs (109 atoms): 410 to 664 s each on 16 vCPUs (Intel Xeon).", "melt and quench of the insulator on the channel with PET-MAD, 10 runs (277 atoms): 1,027 to 2,147 s each on 16 vCPUs (AMD EPYC).", "r²SCAN relaxation of the stack in our DFT code, 10 runs (373 atoms): 274 to 727 s each on 16 vCPUs (Intel Xeon)."]}